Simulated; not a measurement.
{"formula": "SrCaRh2Ge2", "space_group": "P4mm", "property": "relaxed structure and formation energy", "method": {"name": "r²SCAN", "program": "dft", "known_error": "On alloys and other crystals with few anions or none in our tests, it missed measured formation enthalpies by 0.05 eV per atom and volumes by 1.5% on average. Its competing phases and elements may have used any of our builds. Put on one zero, their energies agreed within 0.13 meV per atom in nine of ten, but about one magnetic run in fifty ended in another state."}, "notes": ["A learned potential took the relaxation's first steps, and DFT finished it. No distortion of lower symmetry was looked for, except any that an order of spins or orbitals brings, so the crystal may be unstable against one.", "The hull is built from a list of measured and predicted phases of these elements, in the same method. Most of those were relaxed by a learned potential and then loosely by DFT, which in a few left the potential's cell as it was.", "In our tests the cohesive energies of 22 transition metals missed by 0.4 eV per atom on average, and a compound carries its elements' errors in proportion.", "The states at the Fermi level are averaged over about 0.1 eV.", "A label such as Ge1 counts that element's sites, in the structure's order.", "The formation energy is relative to fcc Sr (ferromagnetic in r²SCAN, unlike the real metal; the moments lower that metal by about 8 meV per Sr atom), fcc Ca, fcc Rh and diamond Ge.", "Our list of phases has no other structure of this formula, so none was compared."], "structure": {"cell": {"a": 4.197, "c": 7.43}, "sites": [["Sr", "1a", 0, 0, 0], ["Ca", "1b", 0.5, 0.5, 0.3627], ["Rh", "2c", 0.5, 0, 0.6612], ["Ge", "1a", 0, 0, 0.4775], ["Ge", "1b", 0.5, 0.5, 0.8415]], "relaxed_in": "r²SCAN", "before_relaxation": {"source": "a calculated one from the Open Quantum Materials Database", "space_group": "P4mm", "cell": {"a": 4.2, "c": 7.615}, "sites": [["Sr", "1a", 0, 0, 0], ["Ca", "1b", 0.5, 0.5, 0.36], ["Rh", "2c", 0.5, 0, 0.6567], ["Ge", "1a", 0, 0, 0.474], ["Ge", "1b", 0.5, 0.5, 0.8339]]}}, "values": {"formation_energy_eV_per_atom": -0.776, "energy_above_hull_meV_per_atom": 26, "cohesive_energy_eV_per_atom": 4.53, "band_gap_eV": 0.0, "states_at_fermi_level_per_eV_per_atom": 0.62, "unenhanced_sommerfeld_coefficient_mJ_per_K2_per_mol_of_atoms": 1.46, "density_g_per_cm3": 6.07, "volume_Å3_per_atom": 21.82, "magnetic_order": "none", "dimensions_of_bonding": 3, "is_polar": true, "nearest_neighbours_Å": {"Rh–Ge": 2.49, "Ca–Rh": 3.05, "Sr–Ge": 3.19}, "neighbours": {"Sr": "6 Ge (4 at 3.19, 1 at 3.55 and 1 at 3.88 Å), 4 Rh at 3.28 Å and 4 Ca at 4.01 Å", "Ca": "4 Rh at 3.05 Å, 4 Ge at 3.09 Å and 4 Sr at 4.01 Å [2 more Ge at 3.56 to 3.87 Å]", "Rh": "4 Ge (2 at 2.49 and 2 at 2.50 Å), 4 Rh at 2.97 Å, 2 Ca at 3.05 Å and 2 Sr at 3.28 Å", "Ge1": "4 Rh at 2.50 Å, 4 Ca at 3.09 Å and 1 Sr at 3.55 Å [1 more Sr at 3.88 Å]", "Ge2": "4 Rh at 2.49 Å and 4 Sr at 3.19 Å"}, "lowest_mixture_of_other_formulas": [{"formula": "Ca3Rh2Ge2", "space_group": "Pbcm", "share_of_atoms": 0.389, "formation_energy_eV_per_atom": -0.805, "structure_is_from": "Alexandria"}, {"formula": "SrRhGe", "space_group": "P4/nmm", "share_of_atoms": 0.333, "formation_energy_eV_per_atom": -0.758, "structure_is_from": "OQMD"}, {"formula": "SrRh2Ge2", "space_group": "I4/mmm", "share_of_atoms": 0.278, "formation_energy_eV_per_atom": -0.85, "structure_is_from": "the Materials Project"}], "energy_above_that_mixture_meV_per_atom": 26}, "notes_on_the_results": {"notes": ["No lower state came from starting with parallel or opposed spins."]}, "run_times": {"relaxation_and_ground_state": ["The learned potential PET-MAD, first guess at the structure, which DFT may not use (6 atoms): 14 s on 4 vCPUs (AMD EPYC).", "r²SCAN single point, 11 runs: from 9 s (6 atoms, 288 k-points, light settings) to 30 s (12 atoms, 147 k-points, spin-polarised, light settings) on 4 vCPUs (AMD EPYC), summing to 3.0 min.", "r²SCAN single point (12 atoms, 144 k-points, spin-polarised, light settings): 11 s on 16 vCPUs (AMD EPYC).", "r²SCAN relaxation (6 atoms, 294 k-points, 7 steps): 20 s on 4 vCPUs (AMD EPYC).", "r²SCAN single point with band energies (6 atoms, 384 k-points, bands at 165 k-points): 20 s on 4 vCPUs (AMD EPYC).", "Together these used 19 vCPU-minutes."]}}